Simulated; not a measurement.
{"formula": "Rb2TlAlSb2", "space_group": "Ibam", "property": "effective masses", "method": {"name": "r²SCAN+rVV10 without spin–orbit coupling or phonons, as the bare bands' conductivity masses, averaged over each edge's carriers at 300 K", "program": "The DFT code and BoltzTraP2 26.3.1", "known_error": "In our tests against HSE06 with spin–orbit coupling, r²SCAN's mean masses were 8% off for the electrons of 12 semiconductors and 13% off for the holes of nine, which were mostly too light."}, "notes": ["A carrier's mass is the harmonic mean over directions.", "The distance to the next band is the least at one k-point, among the states within 0.1 eV of the edge.", "Spin–orbit coupling on its heavy atoms can change the masses markedly.", "Coordinates of k are in the reciprocal axes of the conventional cell."], "caution": "The crystal's structure or ground state is in some doubt; see the notes after the results.", "values": {"electron_mass_mₑ": 0.37, "electron_masses_by_direction_mₑ": {"along a": 0.2, "along c": 0.33, "along b": 8.1}, "electron_density_of_states_mass_mₑ": 1.5, "effective_density_of_conduction_states_at_300_K_per_cm3": 4.7e+19, "conduction_bottom_at": "near k = (0.5, 0.5, 0.43)", "distance_to_the_next_conduction_band_eV": 0.0, "hole_mass_mₑ": 0.7, "hole_masses_by_direction_mₑ": {"along a": 0.46, "along c": 0.5, "along b": 8.9}, "hole_density_of_states_mass_mₑ": 2.0, "effective_density_of_valence_states_at_300_K_per_cm3": 7.2e+19, "valence_top_at": "near k = (0, 0, 0.33)", "distance_to_the_next_valence_band_eV": 0.31}, "structure": {"cell": {"a": 7.584, "b": 16.089, "c": 7.044}, "sites": [["Rb", "8j", 0.2184, 0.168, 0], ["Tl", "4a", 0, 0, 0.25], ["Al", "4b", 0.5, 0, 0.25], ["Sb", "8j", 0.1842, 0.4011, 0]], "relaxed_in": "r²SCAN+rVV10", "starting_structure": "a calculated one from the Alexandria database"}, "ground_state": {"method": "r²SCAN+rVV10", "program": "dft", "energy_above_hull_meV_per_atom": 30, "magnetic_order": "none"}, "notes_on_the_results": {"notes": ["The remaining notes are on the crystal's structure and ground state.", "In r²SCAN+rVV10, a gap as narrow as this crystal's is often half the real one, or less."]}, "run_times": {"this_property": ["r²SCAN+rVV10 single point with band energies, 6 runs (12 atoms, 48 k-points): from 10 s (bands at 30 k-points) to 37 s (bands at 320 k-points) on 16 vCPUs (Intel Xeon), summing to 2.5 min.", "r²SCAN+rVV10 single point with band energies (12 atoms, 48 k-points, bands at 2 k-points): 18 s on 4 vCPUs (Intel Xeon).", "BoltzTraP2, band interpolation and Boltzmann transport (12 atoms, 4 bands, 665 irreducible k-points): 14 s on 4 vCPUs (Intel Xeon).", "Together these used 42 vCPU-minutes."]}}